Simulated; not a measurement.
{"formula": "NaErSe2", "space_group": "R-3m", "property": "lattice thermal conductivity", "of": {"temperature_K": 600}, "method": {"name": "the phonons' Boltzmann equation with three-phonon, four-phonon and isotope scattering, and wave-like tunnelling between branches, on forces from r²SCAN", "program": "Our DFT code, phono3py 4.13 and FourPhonon 1.3, with our own scripts for the force constants", "known_error": "In our test of r²SCAN near 300 K on 7 crystals with such strongly damped phonons, it was typically a factor of 1.4 from the measured value, and mostly too low."}, "notes": ["The crystal is taken as perfectly ordered, and any mixing of its elements on one kind of site, as in a solid solution, would usually lower the conductivity, and greatly if their masses differ widely.", "The conductivity is a mean over directions, for the perfect lattice as it is at 0 K, whether or not that survives to this temperature.", "The force constants were fitted to the forces in 108 randomly displaced supercells, with Born charges found by perturbation theory in our DFT code with r²SCAN.", "The strongest bonds set the cubic forces' share, which says little of a loosely held atom.", "The carriers' medians are weighted by the heat that each mode carries, and that of the free path needn't be the product of the other two. These medians follow whichever modes still carry the heat, so more scattering can raise them.", "The carriers' speed along a direction is only its part that way, and the figures that name no direction are of the mean.", "Branches are counted from the lowest at each wavevector.", "The phonons' mesh has 3,969 wavevectors, and a listed mode's share of the heat is that of all its equivalent wavevectors together. The modes nearest Γ also stand for the longer waves that the mesh misses, so their shares, and those of the lowest frequencies, depend on the mesh. The four-phonon rates are sampled at random, so the lifetime and share of a mode that is scattered mostly that way can be far off.", "Tunnelling between branches is in the conductivity, and is left out of the shares of the heat and of the medians.", "The 4f levels of Er, which scatter phonons and hold heat in a real crystal, are left out.", "Wavevectors q are in the reciprocal axes of the conventional cell.", "Our tests of these vibrations against measurement had no crystal with a partly filled 4f shell in the core.", "The remaining notes are on the crystal's structure and ground state.", "Er is calculated as trivalent, with its 4f electrons held in the core, so their moment and levels are left out. Its PAW file is pslibrary's, regenerated with an added f projector that was set by agreement with VASP.", "The gap in r²SCAN is usually too narrow, but the 4f levels that are left out, above all Pr's and Tb's, can really lie inside a wide gap, and make the real one narrower still."], "caution": "Some of these results are doubtful; see the notes after them.", "values": {"conductivity_W_per_m_K": 1.6, "conductivity_by_axis_W_per_m_K": {"a": 2.0, "b": 2.0, "c": 0.72}, "isotopically_pure_conductivity_W_per_m_K": 1.6, "conductivity_in_100_nm_grains_W_per_m_K": 1.4, "conductivity_by_axis_within_one_100_nm_grain_W_per_m_K": {"a": 1.8, "b": 1.8, "c": 0.6}, "frequency_below_which_heat_is_carried_in_100_nm_grains_cm-1": {"50%": 66, "90%": 138}, "percent_of_heat_by_the_lowest_three_branches_in_100_nm_grains": 85, "lattice_thermal_diffusivity_mm2_per_s": 0.97, "isochoric_heat_capacity_MJ_per_m3_K": 1.64, "heat_carriers": {"median_free_path_nm": 7.9, "median_speed_km_per_s": 1.7, "median_lifetime_ps": 4.8, "percent_of_heat_capacity_that_carries_half_the_heat": 4.2}, "heat_carriers_along_the_best_direction": {"median_speed_km_per_s": 1.4, "median_lifetime_ps": 4.8, "percent_of_heat_capacity_that_carries_half_the_heat": 2.8}, "heat_carriers_along_the_worst_direction": {"median_speed_km_per_s": 1.2, "median_lifetime_ps": 5.2, "percent_of_heat_capacity_that_carries_half_the_heat": 0.7}, "frequency_below_which_heat_is_carried_cm-1": {"50%": 63, "90%": 133}, "percent_of_heat_by_frequency_cm-1": {"0 to 20": 10, "20 to 40": 14, "40 to 60": 21, "60 to 80": 26, "80 to 100": 15, "100 to 120": 2, "120 to 140": 4, "140 to 160": 4, "over 160": 5}, "percent_of_heat_by_branch": {"1": 18, "2": 33, "3": 36, "4": 2, "5": 2, "6": 2, "7 to 12": 9}, "modes_that_carry_the_most_heat": [{"branch": 3, "at": "q = (1/21, 0, 0)", "equivalent_wavevectors": 6, "frequency_cm-1": 19, "speed_km_per_s": 4.1, "lifetime_ps": 23, "percent_of_heat": 2.7}, {"branch": 2, "at": "q = (1/21, 0, 1/3)", "equivalent_wavevectors": 6, "frequency_cm-1": 15, "speed_km_per_s": 2.2, "lifetime_ps": 47, "percent_of_heat": 1.6}, {"branch": 1, "at": "q = (0, 1/21, 1/3)", "equivalent_wavevectors": 6, "frequency_cm-1": 15, "speed_km_per_s": 2.2, "lifetime_ps": 41, "percent_of_heat": 1.4}, {"branch": 2, "at": "q = (1/21, 0, 0)", "equivalent_wavevectors": 6, "frequency_cm-1": 11, "speed_km_per_s": 2.5, "lifetime_ps": 26, "percent_of_heat": 1.1}, {"branch": 2, "at": "q = (2/21, 0, 1/3)", "equivalent_wavevectors": 6, "frequency_cm-1": 23, "speed_km_per_s": 2.1, "lifetime_ps": 42, "percent_of_heat": 1.0}, {"branch": 3, "at": "q = (0, 0, 1/3)", "equivalent_wavevectors": 2, "frequency_cm-1": 18, "speed_km_per_s": 3.2, "lifetime_ps": 30, "percent_of_heat": 1.0}, {"branch": 3, "at": "q = (2/21, 1/21, 0)", "equivalent_wavevectors": 12, "frequency_cm-1": 48, "speed_km_per_s": 3.7, "lifetime_ps": 6.8, "percent_of_heat": 0.9}, {"branch": 3, "at": "q = (1/21, 1/21, 0)", "equivalent_wavevectors": 6, "frequency_cm-1": 32, "speed_km_per_s": 4.0, "lifetime_ps": 9.6, "percent_of_heat": 0.9}], "heat_capacity_weighted_anharmonic_linewidth_percent_of_frequency": 5.0, "that_linewidth_without_four_phonon_scattering_percent": 2.2, "cubic_forces_at_classical_thermal_displacements_percent_of_harmonic": 29, "four_phonon_percent_of_heat_carrying_phonons_scattering": 19, "tunnelling_percent_of_conductivity": 9}, "structure": {"cell": {"a": 4.087, "c": 20.746}, "sites": [["Na", "3a", 0, 0, 0], ["Er", "3b", 0, 0, 0.5], ["Se", "6c", 0, 0, 0.2429]], "relaxed_in": "r²SCAN", "starting_structure": "a calculated one from the Materials Project"}, "ground_state": {"method": "r²SCAN", "program": "our DFT code", "energy_above_hull_meV_per_atom": 0, "magnetic_order_without_4f_moments": "none"}, "notes_on_the_results": {"notes": ["The conductivity would be 34% higher without four-phonon scattering, and 1% higher in the relaxation-time approximation.", "Our own correction for the longest sound waves, which phono3py's mesh samples poorly, gives 4% of the conductivity.", "The grains' walls are taken to scatter every phonon. The conductivity in grains includes 0.15 W/(m K) of tunnelling, which was calculated again with the walls' scattering added to the modes' widths. The values by axis within one grain include tunnelling.", "Tunnelling isn't calculated again for the mean values without four-phonon scattering and with one isotope of each element, but is held at 0.15 W/(m K).", "By the fitted force constants, the lowest optical mode at Γ is 109 cm⁻¹, moving the atoms mostly perpendicular to c, with 42% of its kinetic energy on Na, 41% on Er and 17% on Se; and the lowest mode of the waves that double the cell, at q = (0, 0, 3/2), is 34 cm⁻¹, moving the atoms mostly perpendicular to c, with 60% of its kinetic energy on Er and 40% on Se. Under 40 cm⁻¹ the fit can be off by tens of cm⁻¹, and can hide a weak instability. A mode can be low because its atoms are heavy, so these shares needn't show which atom is held most loosely.", "At 600 K its phonons are strongly damped. Heat then also shifts their frequencies, which is left out, and can change the value by a third or more.", "A separate calculation of its harmonic spectrum, by frozen waves, found no imaginary mode at its own wavevectors."]}, "run_times": {"this_property": ["Drawing of randomly displaced supercells: 1 s on 4 vCPUs (AMD EPYC).", "Our DFT code, r²SCAN single point, 16 runs: from 14 s (32 atoms, 12 k-points) to 30 s (32 atoms, 24 k-points) on 16 vCPUs (AMD EPYC), summing to 5.1 min.", "Our DFT code, r²SCAN single point, 96 runs: from 11 s (16 atoms, 2×2×2 k-mesh) to 43 s (28 atoms, 12 k-points) on 4 vCPUs (AMD EPYC), summing to 43 min.", "Our DFT code, r²SCAN DFPT permittivity and Born charges with their ground state (4 atoms, 108 k-points, 864-point k-mesh for the field's response in a reduced basis, 1,176-point k-mesh for the sum of the electric susceptibility): 3.6 min on 4 vCPUs (AMD EPYC).", "phono3py and FourPhonon, phonon Boltzmann transport with three-phonon scattering and randomly sampled four-phonon processes, after a fit of force constants to given forces (4 atoms, 3,969 three-phonon q-points): 3.0 min on 16 vCPUs (AMD EPYC).", "Together these used 5.3 vCPU-hours."]}}